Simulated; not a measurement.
{"formula": "KIn5I6", "space_group": "C2/m", "property": "Bader charges", "method": {"name": "r²SCAN+rVV10, with Bader's analysis of the density", "program": "our DFT code", "known_error": "In our tests on over 100 crystals, our DFT code's and VASP's mean charges of an element differed by 0.01 e in the median, and by about 0.3 e at most, in perchlorates, where our DFT code's match a calculation with all the electrons."}, "notes": ["A Bader charge is not an oxidation state: in a salt it's usually smaller, and in an alloy it also counts how the atoms share the space.", "Our own script averages the atoms' charges, and gives any maximum of the density on a bond between two like atoms of a non-metal or metalloid to those atoms.", "The values leave out spin–orbit coupling.", "The remaining notes are on the crystal's structure and ground state.", "The gap of a halide in r²SCAN+rVV10 is typically 25 to 35% too narrow, by our tests."], "structure": {"cell": {"a": 8.46, "b": 14.663, "c": 8.468, "beta": 109.48}, "sites": [["K", "2a", 0, 0, 0], ["In", "2d", 0, 0.5, 0.5], ["In", "4g", 0, 0.3326, 0], ["In", "4h", 0, 0.1647, 0.5], ["I", "4i", 0.2512, 0, 0.7509], ["I", "8j", 0.2494, 0.333, 0.7496]], "relaxed_in": "r²SCAN+rVV10", "starting_structure": "a calculated one from the Alexandria database"}, "values": {"mean_charges_e": {"K": 0.82, "In": 0.63, "I": -0.66}, "mean_basin_volumes_Å3": {"K": 22.4, "In": 32.4, "I": 51.8}}, "ground_state": {"method": "r²SCAN+rVV10", "program": "our DFT code", "energy_above_hull_meV_per_atom": 56, "magnetic_order": "none"}, "run_times": {"this_property": ["Our DFT code, r²SCAN+rVV10 single point with Bader charges (12 atoms, 100 k-points): 22 s on 16 vCPUs (Intel Xeon)."]}}